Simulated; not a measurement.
{"formula": "CoRh", "space_group": "P-6m2", "property": "relaxed structure and formation energy", "method": {"name": "r²SCAN", "program": "dft", "known_error": "On magnetic metals in our tests, it missed measured formation enthalpies by 0.08 eV per atom and volumes by 2% on average. Its competing phases and elements may have used any of our builds. Put on one zero, their energies agreed within 0.13 meV per atom in nine of ten, but about one magnetic run in fifty ended in another state."}, "notes": ["A learned potential took the relaxation's first steps, and DFT finished it. No distortion of lower symmetry was looked for, except any that an order of spins or orbitals brings, so the crystal may be unstable against one.", "The hull is built from a list of measured and predicted phases of these elements, in the same method. Most of those were relaxed by a learned potential and then loosely by DFT, which in a few left the potential's cell as it was.", "In our tests the cohesive energies of 22 transition metals missed by 0.4 eV per atom on average, and a compound carries its elements' errors in proportion.", "The states at the Fermi level are averaged over about 0.1 eV.", "The formation energy is relative to ferromagnetic fcc Co (lower in r²SCAN than its usual form) and fcc Rh.", "r²SCAN puts the magnetic metals Cr, Fe and Co too low in energy beside many of their compounds, so one that has been made can seem unstable, most of all where that element is among its competing phases. In our tests, the formation energies of CoSb, Co₂P, Zr₂Co, HfCo₂, FeGe, FeSi and Cr₃Si lay about 0.1 to 0.2 eV per atom above measured ones, but those of Pt's alloys with Cr or Fe (CrPt₃, FePt, FePt₃ and Fe₃Pt) lay about as far below.", "The calculation leaves out spin–orbit coupling, which is strong on Rh, and can change or remove the moments, and with them the order and any gap.", "r²SCAN can give a metal moments that are too large, or that the real one lacks, and can choose the wrong order."], "values": {"formation_energy_eV_per_atom": 0.018, "energy_above_hull_meV_per_atom": 45, "cohesive_energy_eV_per_atom": 5.07, "band_gap_eV": 0.0, "states_at_fermi_level_per_eV_per_atom": 0.78, "unenhanced_sommerfeld_coefficient_mJ_per_K2_per_mol_of_atoms": 1.83, "density_g_per_cm3": 10.67, "volume_Å3_per_atom": 12.59, "magnetic_order": "ferromagnetic", "kind_of_order_is_decided_in_this_method": true, "net_moment_μB_per_formula_unit": 2.74, "dimensions_of_bonding": 3, "is_polar": false, "nearest_neighbours_Å": {"Co–Rh": 2.58}, "neighbours": {"Co": "6 Rh at 2.58 Å and 6 Co at 2.64 Å [anticuboctahedron]", "Rh": "6 Co at 2.58 Å and 6 Rh at 2.64 Å [anticuboctahedron]"}, "lowest_mixture_of_other_formulas": [{"formula": "Co7Rh6", "space_group": "R-3m", "share_of_atoms": 0.929, "formation_energy_eV_per_atom": -0.029, "structure_is_from": "our own calculations"}, {"formula": "Rh", "share_of_atoms": 0.071}], "energy_above_that_mixture_meV_per_atom": 45}, "structure": {"cell": {"a": 2.643, "c": 4.162}, "sites": [["Co", "1a", 0, 0, 0], ["Rh", "1d", "1/3", "2/3", 0.5]], "relaxed_in": "r²SCAN", "before_relaxation": {"source": "a calculated one from the Open Quantum Materials Database", "space_group": "P-6m2", "cell": {"a": 2.651, "c": 4.197}, "sites": [["Co", "1a", 0, 0, 0], ["Rh", "1d", "1/3", "2/3", 0.5]]}}, "notes_on_the_results": {"notes": ["Another structure of this formula, one built by analogy with a form of FeRh, in space group Pm-3m, lies 24 meV per atom below the crystal. That structure has a formation energy of −0.006 eV per atom and 12.9 Å³ per atom, and is listed with 2 atoms in its primitive cell. On its own mesh of k-points, that structure's gap is zero in r²SCAN.", "The relaxed crystal is itself among the listed phases, one built by analogy with a form of CoIr."]}, "run_times": {"relaxation_and_ground_state": ["The learned potential PET-OMat, first guess at the structure, which DFT may not use (2 atoms): 9 s on 4 vCPUs (Intel Xeon).", "r²SCAN single point, 12 runs: from 5 s (2 atoms, 486 k-points, spin-polarised) to 52 s (8 atoms, 640 k-points, spin-polarised, light settings) on 4 vCPUs, summing to 3.3 min.", "r²SCAN single point, 3 runs (8 atoms, spin-polarised): from 14 s to 24 s (both of those: 768 k-points, light settings) on 16 vCPUs (AMD EPYC), summing to 53 s.", "r²SCAN relaxation (2 atoms, 4,332 k-points, spin-polarised, 5 steps): 17 s on 4 vCPUs (AMD EPYC).", "r²SCAN relaxation, 6 runs (spin-polarised): from 11 s (4 atoms, 768 k-points, 6 steps) to 41 s (4 atoms, 4,096 k-points, 6 steps) on 16 vCPUs (AMD EPYC), summing to 2.0 min.", "r²SCAN single point with band energies (2 atoms, 10,000 k-points, bands at 605 k-points, spin-polarised): 38 s on 4 vCPUs (Intel Xeon).", "Together these used 63 vCPU-minutes."]}}